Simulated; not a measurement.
{"formula": "Hf2TiNi2Pd2As4", "space_group": "Pm", "property": "plasma frequency and Fermi velocity", "method": {"name": "r²SCAN", "program": "The DFT code and BoltzTraP2 26.3.1", "known_error": "In our tests on 28 metals, its plasma frequencies missed the measured ones by 13% in the median and were mostly too high, most of all in the magnets Fe and FeSn, at 1.7 and 2.6 times the measured."}, "notes": ["BoltzTraP2 interpolated the bands from 2275 irreducible k-points. The sums over the Fermi surface are at 300 K, without spin–orbit coupling. The plasma frequency is Drude's, unscreened. All electrons are taken to have one mean free path λ, which isn't calculated. Correlations that make electrons heavier are left out."], "caution": "Some of these results are doubtful; see the notes after them.", "structure": {"cell": {"a": 6.434, "b": 3.811, "c": 7.36, "beta": 90.62}, "sites": [["Hf", "1a", 0, 0, 0], ["Hf", "1b", 0.0766, 0.5, 0.6119], ["Ti", "1a", 0.5107, 0, 0.1254], ["Ni", "1a", 0.9154, 0, 0.3606], ["Ni", "1b", 0.1549, 0.5, 0.2498], ["Pd", "1a", 0.3935, 0, 0.7338], ["Pd", "1b", 0.6944, 0.5, 0.871], ["As", "1a", 0.2982, 0, 0.4061], ["As", "1a", 0.7874, 0, 0.6613], ["As", "1b", 0.2931, 0.5, 0.9508], ["As", "1b", 0.7757, 0.5, 0.2146]], "relaxed_in": "r²SCAN", "starting_structure": "a calculated one from the Open Quantum Materials Database"}, "values": {"plasma_frequency_eV": 0.81, "rms_fermi_velocity_1e5_m_per_s": 2.11, "resistivity_times_mean_free_path_1e-16_ohm_m2": 168, "lowest_plasma_frequency_eV": 0.55, "highest_plasma_frequency_eV": 1.04, "resistivity_times_mean_free_path_along_best_axis_1e-16_ohm_m2": 99.4, "resistivity_times_mean_free_path_along_worst_axis_1e-16_ohm_m2": 327}, "ground_state": {"method": "r²SCAN", "program": "dft", "energy_above_hull_meV_per_atom": 0, "magnetic_order": "none"}, "notes_on_the_results": {"notes": ["The plasma frequency is 1.04 eV along b, 0.75 at 2° from [10−1] and 0.55 at 10° from [101], with a root mean square of 0.81. On their own k-mesh, these sums have 0.092 states per eV and atom at the Fermi level.", "The resistivity times λ is 99.4 × 10⁻¹⁶ Ω m² along b, 213 at 12° from [10−1] and 327 at 20° from [101], with a harmonic mean of 168.", "In this method it has few carriers, whose number rests on a slight overlap of the bands, so these figures are only rough.", "The remaining notes are on the crystal's structure and ground state.", "The ground state's bands, in r²SCAN, touch or overlap only slightly, and that functional can close a real gap."]}, "run_times": {"this_property": ["r²SCAN single point with band energies, 8 runs (11 atoms, 240 k-points): from 20 s (bands at 120 k-points) to 2.4 min (bands at 1,137 k-points) on 16 vCPUs (AMD EPYC), summing to 8.0 min.", "BoltzTraP2, band interpolation and Boltzmann transport, 4 runs (11 atoms, 4 bands): from 4 s (120 irreducible k-points) to 28 s (2,275 irreducible k-points) on 4 vCPUs (Intel Xeon), summing to 41 s.", "Together these used 2.2 vCPU-hours."]}}